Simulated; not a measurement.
{"formula": "Th2RuPt3Si4", "space_group": "P-4m2", "property": "Bader charges", "method": {"name": "r²SCAN, with Bader's analysis of the density", "program": "our DFT code", "known_error": "In our tests on over 100 crystals, our DFT code's and VASP's mean charges of an element differed by 0.01 e in the median, and by about 0.3 e at most, in perchlorates, where our DFT code's match a calculation with all the electrons."}, "notes": ["Sites are numbered by element in the order of the structure's list, and are given only where an element's atoms differ by 0.05 e or more.", "A Bader charge is not an oxidation state: in a salt it's usually smaller, and in an alloy it also counts how the atoms share the space.", "Our own script averages the atoms' charges, and gives any maximum of the density on a bond between two like atoms of a non-metal or metalloid to those atoms.", "Electrons between the atoms, as in an electride, count as an atom's unless the density has a maximum there.", "The values leave out spin–orbit coupling."], "structure": {"cell": {"a": 4.198, "c": 9.996}, "sites": [["Th", "2g", 0, 0.5, 0.2486], ["Ru", "1a", 0, 0, 0], ["Pt", "1b", 0.5, 0.5, 0], ["Pt", "2g", 0, 0.5, 0.6218], ["Si", "1c", 0.5, 0.5, 0.5], ["Si", "1d", 0, 0, 0.5], ["Si", "2g", 0, 0.5, 0.8691]], "relaxed_in": "r²SCAN", "starting_structure": "a calculated one from the Alexandria database"}, "values": {"mean_charges_e": {"Th": 1.92, "Ru": -0.8, "Pt": -1.96, "Si": 0.71}, "charges_of_unlike_sites_e": {"Pt1": -1.54, "Pt2": -2.18, "Si1": 0.97, "Si2": 0.97, "Si3": 0.45}, "mean_basin_volumes_Å3": {"Th": 20.7, "Ru": 18.5, "Pt": 23.0, "Si": 11.9}}, "ground_state": {"method": "r²SCAN", "program": "our DFT code", "energy_above_hull_meV_per_atom": 0, "magnetic_order": "none"}, "run_times": {"this_property": ["Our DFT code, r²SCAN single point with Bader charges (10 atoms, 486 k-points): 74 s on 4 vCPUs (Intel Xeon)."]}}